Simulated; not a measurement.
{"formula": "Ni7SnSb2", "space_group": "I4/mmm", "property": "plasma frequency and Fermi velocity", "method": {"name": "r²SCAN", "program": "The DFT code and BoltzTraP2 26.3.1", "known_error": "In our tests on 28 metals, its plasma frequencies missed the measured ones by 13% in the median and were mostly too high, most of all in the magnets Fe and FeSn, at 1.7 and 2.6 times the measured."}, "notes": ["BoltzTraP2 interpolated the bands from 157 irreducible k-points. The sums over the Fermi surface are at 300 K, without spin–orbit coupling. The plasma frequency is Drude's, unscreened. All electrons are taken to have one mean free path λ, which isn't calculated. Correlations that make electrons heavier are left out."], "structure": {"cell": {"a": 3.685, "c": 21.209}, "sites": [["Ni", "2a", 0, 0, 0], ["Ni", "4d", 0, 0.5, 0.25], ["Ni", "8g", 0, 0.5, 0.086], ["Sn", "2b", 0, 0, 0.5], ["Sb", "4e", 0, 0, 0.1677]], "relaxed_in": "r²SCAN", "starting_structure": "a calculated one from the Alexandria database"}, "values": {"plasma_frequency_eV": 3.62, "rms_fermi_velocity_1e5_m_per_s": 4.9, "resistivity_times_mean_free_path_1e-16_ohm_m2": 19.6, "lowest_plasma_frequency_eV": 3.37, "highest_plasma_frequency_eV": 4.08, "resistivity_times_mean_free_path_along_best_axis_1e-16_ohm_m2": 16.0, "resistivity_times_mean_free_path_along_worst_axis_1e-16_ohm_m2": 22.1}, "ground_state": {"method": "r²SCAN", "program": "dft", "energy_above_hull_meV_per_atom": 82, "magnetic_order": "none"}, "notes_on_the_results": {"notes": ["The plasma frequency is 3.37 eV in the ab plane and 4.08 along c, with a root mean square of 3.62. On their own k-mesh, these sums have 0.30 states per eV and atom at the Fermi level.", "The resistivity times λ is 22.1 × 10⁻¹⁶ Ω m² in the ab plane and 16.0 along c, with a harmonic mean of 19.6."]}, "run_times": {"this_property": ["r²SCAN single point with band energies (10 atoms, 324 k-points, bands at 72 k-points): 24 s on 4 vCPUs (Intel Xeon).", "r²SCAN single point with band energies, 2 runs (10 atoms, 324 k-points): 13 s (bands at 157 k-points) and 17 s (bands at 320 k-points) on 16 vCPUs (Intel Xeon).", "BoltzTraP2, band interpolation and Boltzmann transport, 2 runs (10 atoms, 10 bands): 5 s (72 irreducible k-points) and 5 s (157 irreducible k-points) on 4 vCPUs (AMD EPYC).", "Together these used 10 vCPU-minutes."]}}